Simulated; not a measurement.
{"formula": "Na3NpO4(O2)", "space_group": "P2_1/c", "property": "band gap", "method": {"name": "HSE06, without phonons or spin–orbit coupling, but for the values that name the coupling", "program": "dft", "known_error": "In our three tests on gaps that end in an empty f level, HSE06 without spin–orbit coupling lay 0 to 1.1 eV above the measured optical gap."}, "notes": ["The change that spin–orbit coupling makes to the gap is from HSE06 made self-consistent with it.", "Coordinates of k are in the reciprocal axes of the conventional cell."], "structure": {"cell": {"a": 5.318, "b": 6.102, "c": 9.937, "beta": 122.03}, "sites": [["Na", "2a", 0, 0, 0], ["Na", "4e", 0.2456, 0.0512, 0.7676], ["Np", "2d", 0.5, 0, 0.5], ["O", "4e", 0.1015, 0.5929, 0.0205], ["O", "4e", 0.2332, 0.0488, 0.2755], ["O", "4e", 0.4587, 0.2029, 0.0341]], "relaxed_in": "r²SCAN", "starting_structure": "a calculated one from the Alexandria database"}, "values": {"band_gap_eV": 2.54, "gap_type": "indirect, but nearly direct", "valence_top_at": "zone-boundary point k = (0.5, 0, 0)", "conduction_bottom_at": "Γ", "least_direct_gap_eV": 2.56, "least_direct_gap_at": "zone-boundary point k = (0.5, 0, 0)", "band_gap_with_spin_orbit_eV": 2.3, "gap_type_with_spin_orbit": "indirect", "least_direct_gap_with_spin_orbit_eV": 2.35}, "ground_state": {"method": "r²SCAN", "program": "dft", "energy_above_hull_meV_per_atom": 81, "band_gap_eV": 0.85, "band_gap_with_spin_orbit_eV": 0.7, "magnetic_order": "none"}, "run_times": {"this_property": ["HSE06 single point with band energies (20 atoms, 60 k-points, bands at 6 k-points): 4.9 min on 16 vCPUs (Intel Xeon).", "HSE06 single point (20 atoms, 18 k-points): 40 s on 16 vCPUs (Intel Xeon).", "HSE06+SOC single point (20 atoms, 18 k-points): 5.2 min on 16 vCPUs (Intel Xeon).", "Together these used 2.9 vCPU-hours."]}}